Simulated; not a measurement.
{"material": "ZrO2 with Ce on 12.5% of the cation sites, as a (001) film at +2% biaxial strain", "wanted": "its permittivity, stiffness and piezoelectric constants", "series": ["ZrO2 with n Ce on cation sites, in a cell of 32 formula units, as a (001) film at +2% strain: the number n changes", "Fluorite oxides with 4 Ce on cation sites, in a cell of 32 formula units, as a (001) film at +2% strain: the host changes", "ZrO2 with 4 X on cation sites, in a cell of 32 formula units, as a (001) film at +2% strain: the element X changes", "ZrO2 with 4 Ce on cation sites, in a cell of 32 formula units, as a (001) film: the strain changes"], "method": "Plane-wave PAW DFT in our DFT code, at 0 K, in a neutral periodic cell of 32 formula units, Zr28Ce4O64, with a smooth cutoff centred at 570 eV (510 in HSE06). Structures were searched with the learned potential PET-MAD, and relaxed on the forces of r²SCAN+rVV10. The cations are in one fixed quasi-random arrangement. The search for the tetragonal phase leans against forms in which Hf and Zr lose their eighth bond, so such a form can lie lower. The film is a bulk cell with no surfaces, whose plane is held at this strain from the same composition's stress-free polar phase (positive is tensile). It can stretch and shear out of that plane. The other phases are clamped to that plane, each in the lowest of the orientations that fit it best. One that wasn't found may last in an orientation that fits less well. Values in r²SCAN, PBEsol and LDA are each relaxed again in that functional, on its own lattice. Gaps are between the last filled and the first empty level on four k-points that include Γ, after a search for lower electronic states, and HSE06's are on the r²SCAN+rVV10 structures. Optical permittivities and Born charges are by perturbation theory, on k-points that our DFT code refines. The ions' harmonic response, the stiffness and the Berry phases are by finite differences on the k-point (¼, ¼, ¼).", "definitions": "Permittivities are relative and at fixed strain, stiffnesses are at fixed field, and piezoelectric constants are the proper ones. All are those of one domain, with no part from moving walls, hopping defects or a change of phase. Axes 1, 2 and 3 are x, y and z, which lie along or near each cell's a, b and c. In the polar phase a is the long axis, and c points along the polarisation as counted from the fluorite structure. The tetragonal phase has a cell like the fluorite's, and its fourfold axis is that of its largest shift, which is usually a. d33f is along the normal of the film, with the plane across it clamped. A mean is a third of the trace. Stiffnesses are the slopes of the stress in the strained state, and C13 is that of σ3. The effective polar frequency is that at which one vibration with all the Born charges' strength would give the ions' part of the permittivity. The shifts are means along axis 3, for a field or a strain along it, and linearity is tested only there. Coordinations are Hoppe's effective ones.", "known_errors": ["Mean errors of r²SCAN+rVV10 against measurements at room temperature, with marks that were set beforehand: monoclinic and polar fluorites' static permittivity, 17% on 4 values (mark 25%); bulk yttria-stabilised zirconia's static permittivity, 21% on 4 values (mark 20%) and 44% on 1 change with doping, which misses; doped tetragonal and cubic films' static permittivity, 41% on 6 values (mark 25%), which misses; yttria-stabilised zirconia's optical permittivity, 9% on 1 value (mark 10%).", "For HfO2 and its alloys alone, the sizes were off by these amounts: static permittivity −31 to +145% (8 values).", "For ZrO2 and its alloys alone, the sizes were off by these amounts: static permittivity −11 to +27% (6 values); optical permittivity +9% (1 value).", "Laboratories differ by up to about half on these permittivities. Stiffnesses, piezoelectric constants, strained films and uncompensated vacancies weren't checked against measurements.", "Against denser k-meshes, in one or two doped cells, the semilocal permittivities, stiffnesses and e33 moved by 0.2% at most, and the shears' e by under 2%, but the one k-point splits tetragonal HfO2's two equal principal values by up to 6%.", "In 16 polar cells VASP, along our DFT code's patterns of shifts, differed on average by 2.9% in the ions' part of ε33, 3.7% in e33 and 0.6% in C33.", "In 3 doped hafnias, the standard deviation between two or three quasi-random arrangements was 0 to 2% in the monoclinic phase's mean static permittivity, 1 to 5% in the polar one's, 18 to 39% in the tetragonal one's and 7 to 43% in e33.", "In 5 doped zirconias, the standard deviation between two or three quasi-random arrangements was 0 to 1% in the monoclinic phase's mean static permittivity, 1 to 10% in the polar one's, 2 to 7% in the tetragonal one's and 3 to 32% in e33."], "doubts": ["Some of these results are doubtful; see the notes after them."], "phases": {"polar orthorhombic (Pca2₁)": {"mean_static_permittivity": {"r²SCAN+rVV10": 30.6, "r²SCAN": 32.0, "PBEsol": 32.3, "LDA": 29.8}, "static_permittivity_normal_to_the_film": {"r²SCAN+rVV10": 33.6, "r²SCAN": 35.2, "PBEsol": 34.6, "LDA": 32.0}, "static_permittivity_11_22_33": {"r²SCAN+rVV10": [24.5, 33.7, 33.6], "r²SCAN": [24.6, 36.1, 35.2], "PBEsol": [26.2, 36.0, 34.6], "LDA": [24.9, 32.4, 32.0]}, "mean_optical_permittivity": {"r²SCAN+rVV10": 5.31, "r²SCAN": 5.28, "PBEsol": 5.83, "LDA": 5.82}, "e33_C_per_m2": {"r²SCAN+rVV10": -2.5, "r²SCAN": -2.36, "PBEsol": -2.35, "LDA": -2.53}, "e31_C_per_m2": {"r²SCAN+rVV10": -2.98, "r²SCAN": -3.52, "PBEsol": -2.74, "LDA": -1.99}, "e32_C_per_m2": {"r²SCAN+rVV10": -2.17, "r²SCAN": -2.26, "PBEsol": -2.02, "LDA": -1.79}, "e15_C_per_m2": {"r²SCAN+rVV10": -0.47, "r²SCAN": -0.56, "PBEsol": -0.46, "LDA": -0.32}, "e24_C_per_m2": {"r²SCAN+rVV10": 0.56, "r²SCAN": 0.51, "PBEsol": 0.6, "LDA": 0.64}, "d33f_pm_per_V": {"r²SCAN+rVV10": -7.65, "r²SCAN": -7.16, "PBEsol": -7.37, "LDA": -7.71}, "C11_C22_C33_GPa": {"r²SCAN+rVV10": [233, 347, 331], "r²SCAN": [187, 341, 334], "PBEsol": [233, 337, 322], "LDA": [293, 361, 331]}, "C23_C13_C12_GPa": {"r²SCAN+rVV10": [112, 72, 74], "r²SCAN": [110, 57, 55], "PBEsol": [113, 78, 78], "LDA": [123, 103, 107]}, "C44_C55_C66_GPa": {"r²SCAN+rVV10": [76, 60, 88], "r²SCAN": [73, 47, 79], "PBEsol": [71, 56, 84], "LDA": [77, 70, 96]}, "gap_eV": {"r²SCAN+rVV10": 2.21, "r²SCAN": 2.19, "PBEsol": 1.94, "LDA": 1.99, "HSE06": 3.74}, "lattice_constants_A": {"r²SCAN+rVV10": [5.413, 5.215, 5.078], "r²SCAN": [5.429, 5.226, 5.097], "PBEsol": [5.395, 5.204, 5.064], "LDA": [5.348, 5.169, 5.02]}, "what_explains_them_in_r²SCAN+rVV10": {"angles_deg": [89.7, 89.9, 90.0], "volume_per_cation_site_A3": 35.83, "density_g_per_cm3": 5.993, "by_element": {"Ce": {"coordination": 6.7, "bond_A": 2.286, "bader_charge_e": 2.41, "mean_born_charge_e": 5.54, "shift_against_O_pm_per_MV_per_cm": 1.52, "shift_against_O_pm_per_percent_of_strain": -2.31}, "Zr": {"coordination": 6.5, "bond_A": 2.159, "bader_charge_e": 2.69, "mean_born_charge_e": 5.43, "shift_against_O_pm_per_MV_per_cm": 1.2, "shift_against_O_pm_per_percent_of_strain": -1.62}, "O": {"coordination": 3.3, "bond_A": 2.171, "bader_charge_e": -1.33, "mean_born_charge_e": -2.72}}, "mean_stress_in_the_plane_GPa": 7.5, "anions'_mean_polar_shift_A": 0.241, "effective_polar_frequency_per_cm": 268, "ions'_part_of_the_permittivity_33": {"linear": 28.3, "between fields of ±1 MV/cm": 28.4}, "with_the_ions_clamped": {"e33_C_per_m2": 0.6, "C33_GPa": 392}, "ions'_part_of_e33_C_per_m2": {"linear": -3.1, "between strains of ±0.5%": -3.1}}}, "tetragonal (P4₂/nmc)": {"orientation": "It has its fourfold axis in the film's plane.", "mean_static_permittivity": {"r²SCAN+rVV10": 21.0, "r²SCAN": 21.2, "PBEsol": 21.3, "LDA": 20.5}, "static_permittivity_normal_to_the_film": {"r²SCAN+rVV10": 22.6, "r²SCAN": 22.9, "PBEsol": 22.8, "LDA": 21.8}, "static_permittivity's_principal_values": {"r²SCAN+rVV10": [16.8, 23.0, 23.4], "r²SCAN": [16.8, 23.2, 23.7], "PBEsol": [17.4, 22.9, 23.6], "LDA": [17.1, 22.0, 22.3]}, "mean_optical_permittivity": {"r²SCAN+rVV10": 5.08, "r²SCAN": 5.05, "PBEsol": 5.53, "LDA": 5.53}, "gap_eV": {"r²SCAN+rVV10": 2.45, "r²SCAN": 2.44, "PBEsol": 2.2, "LDA": 2.22, "HSE06": 4.01}, "lattice_constants_A": {"r²SCAN+rVV10": [5.413, 5.215, 5.17], "r²SCAN": [5.429, 5.226, 5.19], "PBEsol": [5.395, 5.204, 5.171], "LDA": [5.348, 5.169, 5.123]}, "share_of_Hf_and_Zr_with_eight_bonds_of_those_that_vacancies_allow": {"r²SCAN+rVV10": 0.0, "r²SCAN": 0.0, "PBEsol": 0.0, "LDA": 0.0}, "what_explains_them_in_r²SCAN+rVV10": {"angles_deg": [89.9, 82.2, 90.0], "volume_per_cation_site_A3": 36.14, "density_g_per_cm3": 5.943, "by_element": {"Ce": {"coordination": 6.6, "bond_A": 2.266, "bader_charge_e": 2.41, "mean_born_charge_e": 5.49, "shift_against_O_pm_per_MV_per_cm": 0.72}, "Zr": {"coordination": 6.4, "bond_A": 2.14, "bader_charge_e": 2.68, "mean_born_charge_e": 5.28, "shift_against_O_pm_per_MV_per_cm": 0.69}, "O": {"coordination": 3.3, "bond_A": 2.154, "bader_charge_e": -1.32, "mean_born_charge_e": -2.65}}, "mean_stress_in_the_plane_GPa": 1.5, "anions'_mean_tetragonal_shift_along_a_b_c_A": [0.38, 0.01, 0.01], "effective_polar_frequency_per_cm": 329, "ions'_part_of_the_permittivity_33": {"linear": 17.5, "between fields of ±1 MV/cm": 17.5}}}, "monoclinic (P2₁/c)": {"orientation": "It has its long axis (when stress-free) in the film's plane and its twofold axis in the film's plane.", "mean_static_permittivity": {"r²SCAN+rVV10": 21.5, "r²SCAN": 21.9, "PBEsol": 22.2, "LDA": 21.1}, "static_permittivity_normal_to_the_film": {"r²SCAN+rVV10": 24.0, "r²SCAN": 24.3, "PBEsol": 24.8, "LDA": 23.5}, "static_permittivity's_principal_values": {"r²SCAN+rVV10": [18.8, 21.7, 24.0], "r²SCAN": [19.0, 22.3, 24.3], "PBEsol": [19.4, 22.4, 24.8], "LDA": [18.6, 21.1, 23.5]}, "mean_optical_permittivity": {"r²SCAN+rVV10": 5.07, "r²SCAN": 5.06, "PBEsol": 5.55, "LDA": 5.53}, "gap_eV": {"r²SCAN+rVV10": 2.4, "r²SCAN": 2.38, "PBEsol": 2.14, "LDA": 2.18, "HSE06": 3.96}, "lattice_constants_A": {"r²SCAN+rVV10": [5.413, 5.215, 5.203], "r²SCAN": [5.429, 5.226, 5.218], "PBEsol": [5.395, 5.204, 5.199], "LDA": [5.348, 5.169, 5.162]}, "what_explains_them_in_r²SCAN+rVV10": {"angles_deg": [90.0, 99.0, 90.0], "volume_per_cation_site_A3": 36.26, "density_g_per_cm3": 5.923, "by_element": {"Ce": {"coordination": 6.6, "bond_A": 2.258, "bader_charge_e": 2.41, "mean_born_charge_e": 5.5, "shift_against_O_pm_per_MV_per_cm": 0.86}, "Zr": {"coordination": 6.6, "bond_A": 2.145, "bader_charge_e": 2.68, "mean_born_charge_e": 5.35, "shift_against_O_pm_per_MV_per_cm": 0.72}, "O": {"coordination": 3.4, "bond_A": 2.159, "bader_charge_e": -1.32, "mean_born_charge_e": -2.69}}, "mean_stress_in_the_plane_GPa": 0.5, "effective_polar_frequency_per_cm": 329, "ions'_part_of_the_permittivity_33": {"linear": 18.8, "between fields of ±1 MV/cm": 18.8}}}}, "changes": {"from": "ZrO2 with Ce on 12.5% of the cation sites, as a (001) film at 0% biaxial strain", "the polar phase's static permittivity normal to the film": {"r²SCAN+rVV10": 2.0, "r²SCAN": 2.7, "PBEsol": 1.8, "LDA": 0.7, "methods_agree_on_the_sign": "yes"}, "the polar phase's e33, in C/m²": {"r²SCAN+rVV10": -0.68, "r²SCAN": -0.78, "PBEsol": -0.7, "LDA": -0.66, "methods_agree_on_the_sign": "yes"}, "the polar phase's d33 with its plane clamped, in pm/V": {"r²SCAN+rVV10": -2.65, "r²SCAN": -2.89, "PBEsol": -2.74, "LDA": -2.69, "methods_agree_on_the_sign": "yes"}, "the tetragonal phase's static permittivity normal to the film, with its fourfold axis in the film's plane": {"r²SCAN+rVV10": -42.7, "r²SCAN": -55.2, "PBEsol": -47.2, "LDA": -30.8, "methods_agree_on_the_sign": "yes"}}, "r²SCAN+rVV10_structure_of_the_polar_phase": {"cell_A": [[10.825, 0.0, 0.0], [0.0, 10.429, 0.0], [0.011, 0.056, 10.156]], "fractional_positions": {"Ce": "0.9913 0.9995 0.9957; 0.7596 0.4991 0.7472; 0.4904 0.4972 0.4957; 0.5084 0.2476 0.2430", "Zr": "0.9869 0.9930 0.5010; 0.0162 0.7546 0.7471; 0.0152 0.7547 0.2498; 0.9860 0.4922 0.0036; 0.9871 0.4925 0.4969; 0.0154 0.2615 0.7496; 0.0147 0.2585 0.2548; 0.7637 0.9938 0.7484; 0.7681 0.9898 0.2515; 0.7373 0.7600 0.0069; 0.7356 0.7608 0.4998; 0.7657 0.4897 0.2504; 0.7354 0.2574 0.9953; 0.7368 0.2509 0.4975; 0.4825 0.9911 0.9993; 0.4850 0.9876 0.5053; 0.5163 0.7617 0.7577; 0.5145 0.7599 0.2489; 0.4851 0.4976 0.9981; 0.5120 0.2530 0.7486; 0.2640 0.9920 0.7503; 0.2638 0.9896 0.2545; 0.2350 0.7541 0.9982; 0.2328 0.7566 0.5010; 0.2640 0.4911 0.7508; 0.2611 0.4957 0.2481; 0.2355 0.2620 0.0024; 0.2345 0.2553 0.5028", "O": "0.8572 0.8605 0.8738; 0.8911 0.8595 0.6254; 0.8613 0.8592 0.3767; 0.8856 0.8539 0.1293; 0.9351 0.5981 0.8304; 0.8266 0.5982 0.5646; 0.9315 0.5911 0.3208; 0.8180 0.5934 0.0747; 0.8676 0.3546 0.8787; 0.8932 0.3586 0.6218; 0.8629 0.3567 0.3756; 0.8912 0.3624 0.1287; 0.9257 0.0981 0.8126; 0.8186 0.0890 0.5697; 0.9343 0.0920 0.3247; 0.8175 0.0997 0.0808; 0.6098 0.8959 0.8787; 0.6395 0.8902 0.6281; 0.6096 0.8842 0.3799; 0.6398 0.8905 0.1299; 0.6769 0.6656 0.8382; 0.5836 0.6556 0.5952; 0.6755 0.6493 0.3334; 0.5683 0.6579 0.0782; 0.6025 0.3838 0.8760; 0.6384 0.3740 0.6236; 0.6233 0.3857 0.3709; 0.6425 0.3917 0.1188; 0.6824 0.1571 0.8200; 0.5666 0.1496 0.5745; 0.6832 0.1451 0.3298; 0.5745 0.1507 0.0624; 0.3612 0.8605 0.8780; 0.3904 0.8582 0.6293; 0.3581 0.8533 0.3776; 0.3907 0.8628 0.1273; 0.4326 0.5945 0.8251; 0.3173 0.5980 0.5798; 0.4247 0.5979 0.3138; 0.3179 0.5963 0.0719; 0.3578 0.3605 0.8739; 0.3831 0.3512 0.6268; 0.3521 0.3625 0.3736; 0.3833 0.3688 0.1190; 0.4270 0.0931 0.8268; 0.3172 0.0913 0.5785; 0.4277 0.0789 0.3325; 0.3247 0.1032 0.0864; 0.1165 0.8815 0.8689; 0.1401 0.8897 0.6231; 0.1090 0.8880 0.3748; 0.1458 0.8841 0.1274; 0.1821 0.6520 0.8255; 0.0693 0.6541 0.5763; 0.1773 0.6530 0.3293; 0.0690 0.6556 0.0767; 0.1118 0.3898 0.8763; 0.1393 0.3896 0.6262; 0.1096 0.3880 0.3764; 0.1382 0.3956 0.1256; 0.1750 0.1477 0.8361; 0.0696 0.1552 0.5776; 0.1822 0.1530 0.3301; 0.0747 0.1673 0.0835"}}, "notes_on_the_results": {"doubts": ["In every method the tetragonal cell has distorted with the cell's own period, and only 0% of the Hf and Zr that could have eight bonds keep them. That can halve its permittivity."]}, "run_times": ["one phase's search with PET-MAD, and its r²SCAN+rVV10 relaxations in our DFT code, 3 runs (96 atoms): 232 to 311 s each on 4 vCPUs (AMD EPYC).", "one phase's search with PET-MAD, and its r²SCAN+rVV10 relaxations in our DFT code, 3 runs (96 atoms): 150 to 179 s each on 8 vCPUs (AMD EPYC).", "one phase's r²SCAN+rVV10 relaxations in our DFT code as a clamped film, with starts and steps from PET-MAD, 3 runs (96 atoms): 118 to 432 s each on 8 vCPUs (AMD EPYC, Intel Xeon).", "r²SCAN+rVV10 relaxations and responses to fields and strains, for 3 phases, in our DFT code (96 atoms): 4,444 s on 16 vCPUs (AMD EPYC).", "the phases relaxed again in r²SCAN, in our DFT code, with steps from PET-MAD (96 atoms): 332 s on 8 vCPUs (Intel Xeon).", "r²SCAN relaxations and responses to fields and strains, for 3 phases, in our DFT code (96 atoms): 2,156 s on 16 vCPUs (AMD EPYC).", "the phases relaxed again in PBEsol, in our DFT code, with steps from PET-MAD (96 atoms): 357 s on 8 vCPUs (Intel Xeon).", "PBEsol relaxations and responses to fields and strains, for 3 phases, in our DFT code (96 atoms): 1,195 s on 16 vCPUs (AMD EPYC).", "the phases relaxed again in LDA, in our DFT code, with steps from PET-MAD (96 atoms): 235 s on 8 vCPUs (Intel Xeon).", "LDA relaxations and responses to fields and strains, for 3 phases, in our DFT code (96 atoms): 1,950 s on 16 vCPUs (Intel Xeon).", "HSE06 single points in our DFT code, with a search for lower electronic states (96 atoms): 35 s on one H100."]}